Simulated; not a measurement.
{"material": "amorphous Si₇₅Ti₂₅ oxide", "family": "silicate glasses and oxynitrides", "design": {"base": "Si", "second": "Ti", "second_percent": 25, "third": null, "third_percent": 0, "fourth": null, "fourth_percent": 0, "nitrogen": 0}, "nominal_atomic_percent": {"O": 66.67, "Si": 25.0, "Ti": 8.33}, "method": "One cell of this glass, which learned potentials quenched from the melt and DFT then relaxed. One cell's values scatter about the glass's. Springs kept the hot anions from pairing. So fast a quench leaves more disorder than a real glass has, and the composition may really crystallise or unmix. VASP then calculated the cells in r²SCAN+rVV10 at one k-point, without spin. A cell counts as relaxed if no force is over 0.15 eV/Å. A learned potential proposes how the ions follow a strain or a field, and directions in which it slides are pinned. That can leave one cell's modulus a fifth too high. The moduli are Voigt's averages, an upper bound. Neighbours are counted within 1.32 times the cation's usual distance to its three nearest anions, and their means are over the cations. The mean bond length averages each kind of bond's median. The formation energy is from the elements' crystals and molecules, whose runs had their own cutoff and k-meshes, with no correction. The electrons' responses are plain r²SCAN's. The spectrum is of independent electrons on a finer mesh, with the empty bands raised by HSE06's shift. Tauc's line is fitted where α is 30,000 to 200,000 per cm, and no gap is given where it ends well below the cells' lowest transitions. The index is at 633 nm, from ε∞ in a finite field, with that spectrum's dispersion.", "check_against_measurements": {"summary": "Against measurements on dense films and bulk glasses of oxides and oxynitrides, this method's mean error, and its root-mean-square error in a change, were: density 1% low and 5% (45 cases); Young's modulus 18% low and 21% (29 cases); index 1% high and 3% (34 cases); dielectric constant κ 3% low and 37% (76 cases); Tauc gap 13% low and 23% (31 cases, and 1 with no value). Over amorphous materials of all sorts, they were 1% high and 2% for 50 bond lengths, and 1% high and 13% for 53 coordination numbers. No formation energy or thermal conductivity was compared.", "properties": {"density": {"bar": "met", "least_change_taken_as_resolved": "12%"}, "Young's modulus": {"bar": "missed, with an error in a change of 21% (23% among films), against a bar of 11% and 64% for predicting no change", "least_change_taken_as_resolved": "26%"}, "refractive index": {"bar": "missed, with an error in a change of 4.1% among films, against a bar of 3.5% and 19% for predicting no change", "least_change_taken_as_resolved": "7%"}, "dielectric constant κ": {"bar": "missed, with an error in a change of 37% (45% among films), against a bar of 15% and 90% for predicting no change", "least_change_taken_as_resolved": "45%"}, "Tauc gap": {"bar": "missed, with an error in a change of 23%, against a bar of 9% and 39% for predicting no change", "least_change_taken_as_resolved": "26%"}, "mean bond length": {"bar": "missed, with an error in a change of 2.7% among films, against a bar of 2% and 22% for predicting no change", "least_change_taken_as_resolved": "4%"}, "mean coordination number": {"bar": "missed, with an error in a change of 13% (15% among films), against a bar of 10% and 69% for predicting no change", "least_change_taken_as_resolved": "17%"}}}, "atoms_in_the_cell": {"O": 68, "Si": 25, "Ti": 9}, "density_g_per_cm3": 2.571, "youngs_modulus_gpa": 74.784, "mean_coordination": 4.176, "mean_bond_length_angstrom": 1.682, "formation_energy_ev_per_atom": -3.056, "static_dielectric_constant": 5.478, "refractive_index": 1.646, "tauc_gap_ev": 4.743, "bulk_modulus_gpa": 48.691, "shear_modulus_gpa": 30.057, "electronic_dielectric_constant": 2.642, "hse06_gap_between_levels_at_gamma_ev": 4.632, "failures": [], "structure_from_the_learned_potential": {"cubic_cell_side_angstrom": 11.261, "positions_angstrom": {"O": [[3.801, 0.165, 6.462], [1.445, 5.066, 1.088], [2.38, 9.651, 10.386], [7.425, 9.838, 1.186], [4.092, 2.559, 9.133], [9.631, 6.962, 1.221], [3.646, 7.446, 9.603], [2.396, 4.068, 3.31], [0.013, 2.378, 4.659], [4.251, 1.199, 0.207], [6.64, 7.109, 0.901], [9.756, 7.568, 7.608], [2.195, 5.22, 9.855], [2.425, 7.673, 5.358], [7.86, 4.507, 0.504], [7.049, 4.515, 5.288], [11.043, 5.245, 8.355], [6.461, 1.919, 5.014], [9.215, 6.358, 5.249], [8.982, 2.484, 3.405], [0.325, 7.565, 10.488], [5.95, 7.15, 5.152], [1.412, 7.624, 7.796], [1.267, 6.383, 3.345], [9.578, 9.21, 11.062], [2.887, 2.339, 5.224], [0.389, 10.433, 8.799], [1.616, 9.894, 6.527], [5.385, 11.192, 2.202], [7.384, 5.769, 3.077], [5.559, 3.27, 7.122], [2.407, 2.922, 11.155], [4.628, 6.113, 2.862], [2.77, 11.068, 1.805], [7.01, 8.488, 8.676], [3.963, 2.031, 2.769], [10.787, 2.651, 8.098], [11.161, 8.179, 4.701], [6.422, 3.422, 9.665], [8.931, 3.952, 9.421], [9.073, 1.112, 5.918], [7.057, 5.904, 9.754], [0.575, 0.805, 6.681], [4.528, 5.107, 8.654], [0.153, 10.594, 2.226], [10.216, 9.86, 6.579], [9.325, 0.329, 0.709], [3.83, 8.901, 7.286], [5.098, 9.566, 10.253], [9.389, 3.837, 6.14], [11.085, 1.877, 1.945], [1.873, 11.256, 4.167], [7.564, 10.671, 10.04], [0.049, 3.789, 10.482], [8.056, 8.793, 5.275], [7.799, 5.724, 7.331], [4.38, 5.558, 0.01], [2.415, 0.788, 9.504], [5.74, 10.696, 8.057], [4.806, 3.919, 4.538], [10.998, 4.28, 2.911], [7.7, 11.1, 3.466], [9.391, 6.847, 9.893], [6.259, 8.912, 3.279], [5.645, 9.773, 5.615], [3.863, 8.249, 0.823], [1.911, 8.865, 3.078], [0.539, 0.282, 11.145]], "Si": [[6.67, 10.281, 2.519], [10.5, 3.888, 9.078], [1.411, 10.878, 9.975], [6.516, 8.653, 4.869], [1.342, 7.768, 4.13], [4.084, 0.755, 1.757], [1.195, 4.95, 2.67], [8.477, 10.349, 0.088], [3.298, 1.86, 10.329], [5.965, 3.31, 5.598], [8.489, 5.16, 5.997], [0.241, 10.526, 7.186], [4.752, 10.198, 6.879], [10.098, 7.68, 11.11], [1.663, 10.42, 2.797], [6.369, 9.848, 9.285], [3.69, 5.852, 9.822], [5.182, 3.622, 8.656], [3.716, 8.771, 10.547], [2.354, 8.446, 6.781], [7.586, 4.427, 10.161], [10.877, 0.465, 1.182], [1.51, 4.25, 10.967], [10.59, 2.747, 3.234], [3.463, 3.059, 3.91]], "Ti": [[8.0, 6.975, 8.634], [11.193, 6.992, 8.704], [10.39, 2.31, 6.315], [2.242, 0.71, 5.731], [5.909, 5.729, 4.065], [8.014, 6.078, 1.411], [8.075, 1.294, 4.439], [9.69, 8.167, 5.792], [4.876, 6.812, 1.214]]}}, "structure_relaxed_by_dft": {"cubic_cell_side_angstrom": 11.278, "positions_angstrom": {"O": [[3.795, 0.158, 6.434], [1.435, 5.073, 1.096], [2.393, 9.667, 10.408], [7.446, 9.877, 1.189], [4.119, 2.578, 9.183], [9.631, 6.969, 1.22], [3.655, 7.461, 9.626], [2.397, 4.061, 3.304], [0.027, 2.381, 4.673], [4.258, 1.195, 0.223], [6.668, 7.125, 0.903], [9.757, 7.568, 7.603], [2.224, 5.224, 9.892], [2.421, 7.687, 5.375], [7.861, 4.52, 0.501], [7.044, 4.516, 5.305], [11.078, 5.274, 8.372], [6.471, 1.918, 5.031], [9.205, 6.369, 5.253], [8.998, 2.481, 3.418], [0.32, 7.566, 10.509], [5.974, 7.139, 5.147], [1.402, 7.656, 7.816], [1.272, 6.379, 3.369], [9.586, 9.226, 11.077], [2.879, 2.346, 5.238], [0.406, 10.452, 8.815], [1.603, 9.914, 6.531], [5.395, 11.199, 2.22], [7.397, 5.72, 3.094], [5.531, 3.283, 7.122], [2.411, 2.92, 11.191], [4.603, 6.116, 2.883], [2.777, 11.072, 1.819], [7.015, 8.519, 8.656], [3.964, 2.019, 2.786], [10.814, 2.669, 8.098], [11.175, 8.193, 4.7], [6.466, 3.449, 9.642], [8.97, 3.998, 9.436], [9.101, 1.104, 5.933], [7.087, 5.947, 9.778], [0.557, 0.802, 6.69], [4.554, 5.127, 8.685], [0.151, 10.59, 2.212], [10.223, 9.857, 6.611], [9.354, 0.338, 0.687], [3.822, 8.929, 7.31], [5.112, 9.586, 10.253], [9.395, 3.84, 6.132], [11.116, 1.862, 1.968], [1.837, 11.271, 4.172], [7.574, 10.691, 10.045], [0.062, 3.798, 10.49], [8.065, 8.805, 5.282], [7.808, 5.711, 7.351], [4.413, 5.586, 0.031], [2.435, 0.795, 9.519], [5.738, 10.726, 8.051], [4.809, 3.908, 4.53], [11.013, 4.278, 2.919], [7.718, 11.111, 3.489], [9.404, 6.894, 9.885], [6.281, 8.917, 3.276], [5.637, 9.762, 5.618], [3.898, 8.271, 0.829], [1.915, 8.87, 3.085], [0.56, 0.288, 11.164]], "Si": [[6.69, 10.3, 2.53], [10.537, 3.908, 9.084], [1.43, 10.899, 9.991], [6.524, 8.653, 4.871], [1.346, 7.774, 4.139], [4.092, 0.744, 1.772], [1.194, 4.952, 2.68], [8.49, 10.377, 0.078], [3.311, 1.864, 10.361], [5.963, 3.31, 5.603], [8.486, 5.163, 6.002], [0.231, 10.541, 7.202], [4.748, 10.216, 6.875], [10.103, 7.695, 11.129], [1.66, 10.426, 2.802], [6.378, 9.879, 9.278], [3.714, 5.868, 9.857], [5.196, 3.636, 8.667], [3.734, 8.79, 10.567], [2.348, 8.47, 6.794], [7.615, 4.461, 10.166], [10.902, 0.461, 1.178], [1.522, 4.254, 10.994], [10.607, 2.743, 3.247], [3.458, 3.053, 3.918]], "Ti": [[8.007, 7.001, 8.619], [11.195, 7.026, 8.717], [10.404, 2.316, 6.318], [2.225, 0.717, 5.733], [5.901, 5.723, 4.055], [8.016, 6.078, 1.433], [8.092, 1.293, 4.462], [9.7, 8.174, 5.79], [4.902, 6.834, 1.244]]}}, "run_times": ["melt and quench on the learned potential PET-MAD-S 1.6 (with VASP's single points, to correct its pressure), 6 runs (99 to 102 atoms): 5,282 to 10,999 s each on 4 vCPUs (AMD EPYC).", "r²SCAN+rVV10 relaxation in VASP, 6 runs (99 to 102 atoms): 369 to 978 s each on 16 vCPUs (AMD EPYC, Intel Xeon).", "r²SCAN response to a field in VASP, 4 runs (99 to 102 atoms): 988 to 2,212 s each on 16 vCPUs (AMD EPYC, Intel Xeon).", "r²SCAN response to a field in VASP (again, by damped steps, as the Born charges had missed their sum rule), 4 runs (99 to 102 atoms): 2,126 to 3,408 s each on 16 vCPUs (AMD EPYC, Intel Xeon).", "r²SCAN+rVV10 force constants in VASP, 4 runs (99 to 102 atoms): 567 to 910 s each on 16 vCPUs (AMD EPYC, Intel Xeon).", "r²SCAN+rVV10 elastic constants in VASP, 6 runs (99 to 102 atoms): 1,046 to 1,763 s each on 16 vCPUs (AMD EPYC).", "HSE06 levels in VASP, 4 runs (99 to 102 atoms): 152 to 212 s each on 16 vCPUs (AMD EPYC, Intel Xeon).", "r²SCAN optical spectrum in VASP, 4 runs (99 to 102 atoms): 659 to 1,747 s each on 16 vCPUs (AMD EPYC)."]}